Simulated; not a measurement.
{"formula": "HfF4·3H2O", "space_group": "P2_1/c", "property": "band gap", "method": {"name": "HSE06, without phonons or spin–orbit coupling, but for the values that name the coupling", "program": "dft"}, "notes": ["The change that spin–orbit coupling makes to the gap is from HSE06 made self-consistent with it.", "Coordinates of k are in the reciprocal axes of the conventional cell."], "structure": {"cell": {"a": 6.721, "b": 10.139, "c": 7.65, "beta": 103.99}, "sites": [["Hf", "4e", 0.2409, 0.0422, 0.4631], ["O", "4e", 0.262, 0.6319, 0.4433], ["O", "4e", 0.2479, 0.6289, 0.7912], ["O", "4e", 0.2905, 0.2463, 0.9893], ["H", "4e", 0.1152, 0.6175, 0.3911], ["H", "4e", 0.2328, 0.1959, 0.0751], ["H", "4e", 0.2683, 0.627, 0.6676], ["H", "4e", 0.2706, 0.7188, 0.8428], ["H", "4e", 0.2825, 0.1907, 0.882], ["H", "4e", 0.326, 0.5659, 0.3826], ["F", "4e", 0.0645, 0.607, 0.048], ["F", "4e", 0.1339, 0.1059, 0.2037], ["F", "4e", 0.2721, 0.0875, 0.7271], ["F", "4e", 0.482, 0.5794, 0.1123]], "relaxed_in": "r²SCAN+rVV10", "starting_structure": "a calculated one from the Materials Project"}, "values": {"band_gap_eV": 8.26, "gap_type": "direct", "valence_top_at": "Γ", "conduction_bottom_at": "Γ", "least_direct_gap_eV": 8.26, "band_gap_with_spin_orbit_eV": 8.26, "least_direct_gap_with_spin_orbit_eV": 8.26}, "ground_state": {"method": "r²SCAN+rVV10", "program": "dft", "energy_above_hull_meV_per_atom": 0, "band_gap_eV": 6.76, "band_gap_with_spin_orbit_eV": 6.75, "magnetic_order": "none"}, "notes_on_the_results": {"notes": ["The valence bands are as high at a point near k = (0.11, 0, −0.22), to within 0.01 eV."], "on_the_method": {"known_error": "In our tests on 19 crystals other than halides to which it gave over 6 eV, HSE06 missed the measured gap, mostly an edge of absorption, by 0.65 eV on average, and was usually too narrow."}}, "run_times": {"this_property": ["HSE06 single point with band energies, 2 runs (56 atoms): 23 s (8 k-points, bands at 1 k-point) and 37 s (12 k-points, bands at 7 k-points) on 16 vCPUs (AMD EPYC).", "HSE06+SOC single point with band energies (56 atoms, 8 k-points, bands at 1 k-point): 1.9 min on 32 vCPUs (AMD EPYC).", "Together these used 77 vCPU-minutes."]}}